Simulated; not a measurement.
{"formula": "MgF2", "space_group": "Pa-3", "property": "orbital make-up of the electronic states", "method": {"name": "r²SCAN, with Löwdin's projections of the states", "program": "our DFT code", "known_error": "In our tests on 61 crystals, our DFT code and VASP agreed within 0.05 eV on a centre and 1 point on a share nine times in ten, but another choice of orbitals often changes a share by 10 to 60% of itself, and typically moves a centre by 0.1 eV, or by 0.3 for an early metal's d and 0.7 for a metal's p."}, "notes": ["Our DFT code projects the states on free atoms' orbitals, made orthogonal by Löwdin's method, and our own script averages over energy, so counts and shares are approximate.", "A shell's centre is the mean energy of the middle 80% of its filled states, over all its element's atoms, and its marks are the means around their 10% and 90% points. Its count includes its share of the bonds, so a formally empty shell has one too.", "What a shell has below the lowest energy that is counted, as in the 2s bands of N, O and F, is left out, so its count can be short.", "Energies are from the valence-band top, and states are counted down to −12 eV. A shell may have gaps between its marks, so its centre is a mean and needn't be a level. Weight in a distant band can pull a mark far out, and the centre too.", "The shares of the highest filled and the lowest empty state are means over any states that are degenerate with them. Those within 0.3 eV can differ, since a flatter band nearby can outweigh that state.", "The remaining notes are on the crystal's structure and ground state.", "A real form can lie above another if it is made at high pressure or temperature. DFT can also misrank two forms, as r²SCAN puts rutile above anatase, and hcp Co above bcc.", "The gap of a halide in r²SCAN is typically 25 to 35% too narrow, by our tests."], "caution": "Some of these results are doubtful; see the notes after them.", "structure": {"cell": {"a": 4.936}, "sites": [["Mg", "4a", 0, 0, 0], ["F", "8c", 0.341, 0.341, 0.341]], "relaxed_in": "r²SCAN", "starting_structure": "a calculated one from the Materials Project"}, "values": {"filled_shells": {"F 2p": {"electrons_per_atom": 5.8, "centre_eV": -1.64, "lower_mark_eV": -3.2, "upper_mark_eV": -0.3}}, "shares_within_0.3_eV_of_the_valence_band_top_percent": {"F 2p": 99, "the rest": 1}, "shares_within_0.3_eV_of_the_conduction_band_bottom_percent": {"F 2p": 1, "the rest": 99}, "shares_of_the_highest_filled_state_percent": {"F 2p": 100}, "shares_of_the_lowest_empty_state_percent": {"the rest": 100}}, "ground_state": {"method": "r²SCAN", "program": "our DFT code", "energy_above_hull_meV_per_atom": 57, "magnetic_order": "none"}, "notes_on_the_results": {"notes": ["The rest of the states lies in shells that aren't named, such as most elements' outer s, or in no orbital, as between the atoms. At the conduction-band bottom it is so large that the named shells are a poor description. Most metals' empty p shells aren't projected on, so their neighbours' counts and shares take in part of that weight.", "The remaining notes are on the crystal's structure and ground state.", "The crystal lies 57 meV per atom above another structure of this formula, one from the Materials Project in space group P4_2/mnm."]}, "run_times": {"this_property": ["Our DFT code, r²SCAN single point with density of states (12 atoms, 5×5×5 k-mesh, 11×11×11 k-mesh for the density of states): 4 s on 16 vCPUs (AMD EPYC)."]}}